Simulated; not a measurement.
{"formula": "KZrF5", "space_group": "P-1", "property": "Bader charges", "method": {"name": "r²SCAN, with Bader's analysis of the density", "program": "our DFT code", "known_error": "In our tests on over 100 crystals, our DFT code's and VASP's mean charges of an element differed by 0.01 e in the median, and by about 0.3 e at most, in perchlorates, where our DFT code's match a calculation with all the electrons."}, "notes": ["A Bader charge is not an oxidation state: in a salt it's usually smaller, and in an alloy it also counts how the atoms share the space.", "Our own script averages the atoms' charges, and gives any maximum of the density on a bond between two like atoms of a non-metal or metalloid to those atoms.", "The remaining notes are on the crystal's structure and ground state.", "The gap of a halide in r²SCAN is typically 25 to 35% too narrow, by our tests."], "values": {"mean_charges_e": {"K": 0.92, "Zr": 2.89, "F": -0.76}, "mean_basin_volumes_Å3": {"K": 19.0, "Zr": 9.3, "F": 13.4}}, "structure": {"cell": {"a": 7.367, "b": 8.462, "c": 10.668, "alpha": 75.66, "beta": 72.06, "gamma": 66.34}, "sites": [["K", "2i", 0.2145, 0.0057, 0.2711], ["K", "2i", 0.2459, 0.6521, 0.5709], ["K", "2i", 0.2763, 0.314, 0.928], ["Zr", "2i", 0.2177, 0.5273, 0.244], ["Zr", "2i", 0.2418, 0.8342, 0.9313], ["Zr", "2i", 0.2658, 0.1595, 0.5811], ["F", "2i", 0.0779, 0.7367, 0.3609], ["F", "2i", 0.0925, 0.0562, 0.0391], ["F", "2i", 0.1113, 0.3865, 0.699], ["F", "2i", 0.1278, 0.6296, 0.0538], ["F", "2i", 0.1541, 0.3349, 0.2109], ["F", "2i", 0.1653, 0.0033, 0.5301], ["F", "2i", 0.1672, 0.3705, 0.4379], ["F", "2i", 0.1862, 0.057, 0.7795], ["F", "2i", 0.1895, 0.7494, 0.7944], ["F", "2i", 0.3218, 0.74, 0.1241], ["F", "2i", 0.4369, 0.5037, 0.3267], ["F", "2i", 0.4673, 0.923, 0.9036], ["F", "2i", 0.4803, 0.2245, 0.61], ["F", "2i", 0.4905, 0.3885, 0.1113], ["F", "2i", 0.4872, 0.0959, 0.396]], "relaxed_in": "r²SCAN", "starting_structure": "a measured one from the Crystallography Open Database"}, "ground_state": {"method": "r²SCAN", "program": "our DFT code", "energy_above_hull_meV_per_atom": 0, "magnetic_order": "none"}, "run_times": {"this_property": ["Our DFT code, r²SCAN single point with Bader charges (42 atoms, 80 k-points): 37 s on 16 vCPUs (AMD EPYC)."]}}